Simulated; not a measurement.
{"formula": "YAu2Sn2", "space_group": "P2_1/m", "property": "Mössbauer parameters", "of": {"nucleus": "119Sn"}, "method": {"name": "r²SCAN", "program": "dft", "known_error": "In our tests its isomer shifts missed 27 measured ones by 0.12 mm/s on average, and its splittings were typically a quarter off, and too large for tin(II)."}, "notes": ["The parameters are for atoms at rest. Velocities are for the γ ray of 23.87 keV. The splitting has the sign of eQVzz, for the excited level's tabulated quadrupole moment Q of −132 mb (Stone, IAEA, INDC(NDS)-0833, 2021). A site's number counts its element's sites in the structure's order.", "The isomer shift is against CaSnO₃ or SnO₂, from the density at the nucleus by a straight line that is fitted to the measured shifts of 27 sites. How well it ranks similar crystals hasn't been tested.", "Spin–orbit coupling is left out, which can move the gradients at and beside Au and Sn. In our tests it moved some heavy elements' by next to nothing, and Bi's in Bi₂Se₃ by over half."], "structure": {"cell": {"a": 4.668, "b": 4.618, "c": 11.551, "beta": 103.17}, "sites": [["Y", "2e", 0.1544, 0.25, 0.3138], ["Au", "2e", 0.7208, 0.25, 0.4883], ["Au", "2e", 0.7922, 0.25, 0.8445], ["Sn", "2e", 0.2908, 0.25, 0.0218], ["Sn", "2e", 0.3134, 0.25, 0.653]], "relaxed_in": "r²SCAN", "starting_structure": "a calculated one from the Alexandria database"}, "values": {"sites": {"Sn1": {"isomer_shift_mm_per_s": 2.38, "quadrupole_splitting_mm_per_s": 0.57, "Vzz_1e21_V_per_m2": -6.73, "asymmetry": 0.35, "Vzz_axis": "at 36° to its shortest bond (to Au)"}, "Sn2": {"isomer_shift_mm_per_s": 1.91, "quadrupole_splitting_mm_per_s": -0.95, "Vzz_1e21_V_per_m2": 11.5, "asymmetry": 0.02, "Vzz_axis": "at 61° to its shortest bond (to Au)"}}, "mean_isomer_shift_mm_per_s": 2.15}, "ground_state": {"method": "r²SCAN", "program": "dft", "energy_above_hull_meV_per_atom": 113, "magnetic_order": "none"}, "notes_on_the_results": {"notes": ["By Löwdin's projections, Sn1's valence shell holds 1.62 s and 2.66 p electrons, of which the p orbital along the axis of Vzz holds 0.97 electrons, and the two across it 0.84 each on average; Sn2's valence shell holds 1.51 s and 3.14 p electrons, of which the p orbital along the axis of Vzz holds 0.97 electrons, and the two across it 1.09 each on average. These counts move charge from anions to cations, so they compare only between sites with like neighbours, and to about 0.03 electron. In our tests an imbalance of under 0.2 electron followed the gradient poorly. In a few test crystals an s electron was worth about +3.6 mm/s of shift, and a p electron −0.4."]}, "run_times": {"this_property": ["r²SCAN single point with electric field gradients, 2 runs (10 atoms): 26 s (840 k-points) and 45 s (1,620 k-points) on 16 vCPUs (Intel Xeon).", "r²SCAN single point (10 atoms, 396 k-points): 18 s on 16 vCPUs (Intel Xeon).", "Together these used 24 vCPU-minutes."]}}